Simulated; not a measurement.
{"fragment": "SiHCl2", "formula": "SiHCl2", "covered_by": "PF3*, 5 in the cell, or 3.7 a nm²", "face": "Mo₃Si(110)", "about": "Part of a network of reactions for the thermal atomic layer deposition of Mo3Si on itself. The slab was cut from the crystal at rev-vdW-DF2's lattice (a = 4.891 Å), and is 6.7 Å thick, with its lowest 44% of atoms held and Si outermost. In rev-vdW-DF2 it had the lowest surface energy of 15 endings of 5 low-index faces that aren't polar, each in its smallest cell, at chemical potentials midway between those of the film's equilibria with its two neighbouring solids. In rev-vdW-DF2's tests of this slab with Cl, CO and an adatom, a finer k-mesh than the energies' moved an energy of adsorption by up to 0.008 eV (0.5%), a wider cell (where the site was the same) by 0.005 eV (0.3%), and more held layers by 0.05 eV (3.1%), where the percentages are of those energies' mean size.", "method": "Plane-wave PAW DFT in our DFT code. rev-vdW-DF2 made the structures and vibrations, from starts that learned potentials proposed, and r²SCAN+rVV10, optB88-vdW and RPBE are single points on those structures. optB88-vdW is close kin to rev-vdW-DF2, so their agreement shows little. RPBE has no dispersion, so it binds large fragments too weakly, to the slab and to each other. A star marks what is adsorbed. Energies are electronic, with no zero-point energy unless they say so. PET-MAD ran with D3 dispersion. The slab is Mo48Si24, with its lowest 32 atoms held, in a cell of 1.35 nm² by 22.5 Å, with a dipole correction. Its k-mesh is 2×2 shifted for structures and 3×3 shifted for energies, which are extrapolated from a Gaussian smearing of 0.2 eV. Each energy had a search for lower electronic states. rev-vdW-DF2's also tested for a magnet, and the other methods have spin only where it found one. In a bond or a structure the slab's atoms are marked (s) and the layer's (l), and z is from the slab's highest atom under the layer alone. Atoms count as bonded within 1.22 times the sum of their covalent radii plus 0.1 Å, and hollows of different stacking aren't told apart. Wavenumbers are with the slab held still, so by the reduced mass the stretch of a bond to one of its atoms is too low, by up to about half where that atom is much the lighter. The layer is held still too, so the stretch of a heavy atom's bond to one of its light atoms can be several times too low. The layer's copies are spectators, and whatever the equation names is added to them. Every structure has that same count, which stay whole on the slab but are arranged anew, and its energy is taken against the layer alone, as its own search arranged it, which needn't be the lowest way. What is added can squeeze the spectators into the rest of a small cell, which can cost more than on a wide face at this coverage. Only a metal atom that is added, bare or in a complex, may bond to spectators, and not if one of its ligands is their like. Any other bond to one counts as another species, and so as another step. Whether such a layer would form, or last at a process's temperature, isn't tested here.", "the_layer_alone_in_rev-vdW-DF2": {"copies_by_their_bonds": {"P to 1 Mo": 5}}, "known_errors": ["Against 9 binding energies of H, O and small molecules on Ru, Rh and Ir, derived from measurements, the mean absolute error was 0.33 eV (29% of the mean size) in rev-vdW-DF2, 0.49 (43%) in r²SCAN+rVV10, 0.33 (29%) in optB88-vdW and 0.29 (25%) in RPBE. In rev-vdW-DF2, all of them were too strong. RPBE's error is mostly that of NH₃ and two alkanes, which it binds too weakly or not at all. In rev-vdW-DF2, 7 differences between them of over 0.2 eV (0.61 on average) were 25% off, and 100% had the right sign. So rev-vdW-DF2 missed our pass mark (0.2 eV and 25%, with differences under 50% off and 85% right in sign). Trends between faces are barely tested. No measured case had a halogen, a precursor or a large ligand, or was on Mo or a compound.", "That check is of clean faces. Among spectators only two values were checked, water's binding among O on Ru and CO's barrier to burning among O on Rh (with 0.44 of a layer, against the measured 0.5), and the mean absolute error was 0.18 eV (20% of the mean size) in rev-vdW-DF2, 0.33 (37%) in r²SCAN+rVV10, 0.18 (21%) in optB88-vdW and 0.27 (30%) in RPBE. These are too few for a pass.", "A lower arrangement may exist. A fragment that is no step's reactant has seldom had such a start.", "Of 161 random states and tops on covered faces, a search twice as long from another seed found one lower by over 0.1 eV for 29 (18%), by 1.12 eV at most, and only a higher one for 25. It found one for 1 of the 2 that had none.", "In 14 random cases with no spin in the narrower cells, VASP's r²SCAN+rVV10 gave the saddles' heights over their two ends within 0.008 eV of this program's on average (1.0% of their mean size), and 0.04 eV at worst."], "search": "The learned potential PET-MAD relaxed 64 starts, and then 32 changes to the lowest. Some were set aside, as a spectator rose out of contact with the slab (14 starts); a spectator broke up (4 starts); it broke up (1 start). Another learned potential relaxed the lowest again. DFT relaxed 3 of the proposed structures.", "reaction": "2 HCl(g) + SiH4(g) → SiHCl2* + 2.5 H2(g)", "its_energy_eV": {"covered": {"rev-vdW-DF2": -2.41, "r²SCAN+rVV10": -2.54, "optB88-vdW": -2.39, "RPBE": -1.05, "range": "1.49 eV, 71% of their mean size (0.15 eV without RPBE)", "signs": "agree"}, "clean": {"rev-vdW-DF2": -2.85, "r²SCAN+rVV10": -2.9, "optB88-vdW": -2.84, "RPBE": -2.02}}, "rise_from_the_clean_face_eV": {"rev-vdW-DF2": 0.44, "r²SCAN+rVV10": 0.36, "optB88-vdW": 0.45, "RPBE": 0.97, "range": "0.61 eV, 110% of their mean size (0.09 eV without RPBE)", "signs": "agree"}, "in_rev-vdW-DF2": {"bonded": "Si to 3 Mo and 1 Si; H to 1 Mo", "bonded_on_the_clean_face": "Si to 2 Mo and 2 Si; H to 1 Mo", "bonds_to_the_slab_Å": {"Si2–Mo(s)": [2.45, 3.0, 3.0], "Si2–Si(s)": [2.57], "H3–Mo(s)": [1.78]}, "own_bonds_Å": {"Cl1–Si2": 2.12, "Si2–H3": 1.86, "Si2–Cl4": 2.12}, "bader_charge_e": -0.29, "bader_charges_e": {"Cl1": -0.71, "Si2": 1.46, "H3": -0.34, "Cl4": -0.71}, "work_function_eV": {"the_layer_alone": 5.36, "with_it": 5.45}, "wavenumbers_cm-1": "58 88 93 127 137 200 224 452 457 607 617 1665", "to_the_nearest_spectators_Å": ["H3–F(l) 2.71", "H3–F(l) 2.71", "Cl4–F(l) 3.11"], "structure_Å": "Cl1 0.00 0.00 2.48; Si2 -1.53 0.60 1.15; H3 -2.60 -0.91 1.36; Cl4 -2.61 1.84 2.47; Mo(s) -2.27 1.70 -1.55; Mo(s) -0.24 0.27 -1.55; Mo(s) -2.63 -0.95 -0.41; Si(s) -0.20 2.47 0.00; F(l) -4.75 -1.46 2.91; F(l) -2.40 -3.13 2.91; F(l) -5.64 1.26 2.89"}, "run_times": ["a search for a fragment's layers with the learned potential PET-MAD (120 atoms): 2,661 s on 16 vCPUs (AMD EPYC).", "anneals by molecular dynamics, and relaxations with a learned potential, and not DFT (92 atoms): 115 s on one shared H100.", "relaxations with a learned potential, and not DFT, 2 runs (92 to 96 atoms): 1 to 2 s each on one shared H100.", "rev-vdW-DF2 relaxation of a slab in our DFT code, 8 runs (92 to 96 atoms): 83 to 219 s each on 16 vCPUs (AMD EPYC, Intel Xeon).", "rev-vdW-DF2 single point on a slab in our DFT code, with a search for lower electronic states, 3 runs (92 to 96 atoms): 21 to 777 s each on 16 vCPUs (AMD EPYC, Intel Xeon).", "a search for a fragment's poses with the learned potential PET-MAD (76 atoms): 436 s on 16 vCPUs (AMD EPYC).", "a search for a fragment's poses among spectators with the learned potential PET-MAD (96 atoms): 568 s on 16 vCPUs (AMD EPYC).", "r²SCAN+rVV10 single point on a slab in our DFT code, with a search for lower electronic states, 2 runs (92 to 96 atoms): 193 to 239 s each on 16 vCPUs (AMD EPYC, Intel Xeon).", "optB88-vdW single point on a slab in our DFT code, with a search for lower electronic states, 2 runs (92 to 96 atoms): 75 to 113 s each on 16 vCPUs (AMD EPYC, Intel Xeon).", "RPBE single point on a slab in our DFT code, with a search for lower electronic states, 2 runs (92 to 96 atoms): 69 to 72 s each on 16 vCPUs (AMD EPYC, Intel Xeon).", "rev-vdW-DF2 force constants of an adsorbate by finite differences in our DFT code (96 atoms): 361 s on 16 vCPUs (AMD EPYC)."]}